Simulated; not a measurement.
{"formula": "Cs5CuP2", "space_group": "P6_3/mmc", "property": "spin–orbit splittings at the band edges", "method": {"name": "r²SCAN with spin–orbit coupling", "program": "dft", "known_error": "In our tests on 11 semiconductors with no atom heavier than tellurium, r²SCAN's split-off energies were typically 5% under the measured ones (in Carrier and Wei, arXiv:cond-mat/0403409), while its gaps are usually too narrow, and its spin splittings have had only one test against measurement (Sakano et al., arXiv:1205.3005)."}, "notes": ["The bands, and so the gap, were made self-consistent with spin–orbit coupling, with no atom moved.", "The crystal has an inversion, which with time reversal keeps every level twofold, so no band's spins are split."], "caution": "The crystal's structure or ground state is in some doubt; see the notes after the results.", "structure": {"cell": {"a": 6.096, "c": 19.053}, "sites": [["Cs", "2c", "1/3", "2/3", 0.25], ["Cs", "4e", 0, 0, 0.1476], ["Cs", "4f", "1/3", "2/3", 0.0496], ["Cu", "2d", "1/3", "2/3", 0.75], ["P", "4f", "1/3", "2/3", 0.6336]], "relaxed_in": "r²SCAN+rVV10", "starting_structure": "a calculated one, made by putting other elements into a structure from the Materials Project or the Crystallography Open Database and relaxing it with the learned potential PET-OMat"}, "values": {"r²SCAN_gap_without_the_coupling_eV": 0.32, "r²SCAN_gap_with_the_coupling_eV": 0.32, "valence_top_at": "M", "conduction_bottom_at": "Γ", "valence_spin_splitting_meV": 0, "valence_spin_splitting_coefficient_α_eV_Å": 0, "conduction_spin_splitting_meV": 0, "conduction_spin_splitting_coefficient_α_eV_Å": 0}, "ground_state": {"method": "r²SCAN+rVV10", "program": "dft", "energy_above_hull_meV_per_atom": 0, "magnetic_order": "none"}, "notes_on_the_results": {"notes": ["Without the coupling, neither edge is a threefold level that lies clear of the other bands, so no split-off energy is given.", "The remaining notes are on the crystal's structure and ground state.", "In r²SCAN+rVV10, a gap as narrow as this crystal's is often half the real one, or less."]}, "run_times": {"this_property": ["r²SCAN single point, 2 runs (16 atoms): 14 s (32 k-points) and 28 s (72 k-points) on 4 vCPUs (Intel Xeon).", "r²SCAN single point with band energies, 2 runs (16 atoms, 50 k-points): 7 s (bands at 26 k-points) and 8 s (bands at 44 k-points) on 16 vCPUs (AMD EPYC).", "r²SCAN single point with band energies (16 atoms, 50 k-points, bands at 10 k-points): 42 s on 4 vCPUs (Intel Xeon).", "r²SCAN+SOC single point with band energies (16 atoms, 50 k-points, with a search for the band edges over many further k-points): 15 s on 16 vCPUs (AMD EPYC).", "Together these used 14 vCPU-minutes."]}}